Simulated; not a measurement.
{"material": "amorphous SiO₂/largely crystalline HfO₂ with an oxide layer of 75% Ta and 25% In", "family": "dipole layers between amorphous silica and largely crystalline hafnia", "design": {"dopant": "In", "codopant": "Ta", "share": 75}, "added_cations_1e14_per_cm2": {"In": 1.81, "Ta": 5.44}, "method": "Learned potentials made this structure. NEP89 quenched the two films, and PET-MAD relaxed them, and then, with every mass set to 25 u, melted the middle of the stack at 5000 K, held it at 3200 K for 4.5 ps, cooled it to 1400 K in 9 ps and then to 100 K, and relaxed it. r²SCAN at 500 eV (PAW, Γ point, dipole correction) then relaxed it for up to 12 steps, towards 0.12 eV/Å. Atoms tagged 0 stayed where the potentials put them, and those tagged 2 moved as one body. The undoped stacks' and crystalline oxides' values were calculated beforehand in the DFT code, with the same PAW files. A threshold shift is the vacuum step of a blank, which is the same stack with a layer of HfO₂, less this stack's.", "check_against_measurements": "This method missed its check: for six elements, differences between mean shifts were 0.32 V off, where 0.25 was allowed and predicting no change gives 0.44. That supports a large change's direction, and not its size. The other quantities are unchecked. No measured shift was compared for In.", "limits": "There is no silicon channel, gate metal or fixed charge, and the layer was put at the interface by hand. The potentials have no explicit long-range electrostatics. PET-MAD's energies favour large dipoles more than r²SCAN's do, so it probably exaggerates differences between layers. The slab's free faces can set its gap. The melt's height is fixed by an assumed volume for each oxide, which the added thickness mostly repeats.", "note": "This is one small glass. Its step scatters from glass to glass by 0.6 to 1.2 V, depending on the layer, so only the mean of many is a prediction. A state's shares are as the DFT code divides it among the atoms, and another division would give other shares.", "zero_of_the_shifts": "The blank only adds HfO₂ to HfO₂, which should shift nothing, yet its vacuum step lies 0.26 ± 0.05 V from that of the stack with no layer, for an unknown cause. So the zero of these shifts is unsure by about that much, and those from the blank were mostly more negative than the measured ones. This layer's mean shift is negative from the blank and positive from the stack with no layer, so the calculation doesn't show which way it moves a threshold.", "threshold_shift_of_all_cells_V": {"mean": -0.148, "standard_error": 0.063, "cells": 125, "mean_from_the_stack_with_no_layer": 0.108}, "r2SCAN": {"vacuum_step_hafnia_less_silica_eV": -1.615, "slab_gap_eV": 3.835, "highest_filled_state_shares": {"O": 0.97, "Si": 0.0, "Hf": 0.02, "Ta": 0.01, "In": 0.0}, "lowest_empty_state_shares": {"O": 0.44, "Si": 0.0, "Hf": 0.22, "Ta": 0.11, "In": 0.23}, "threshold_shift_V": 0.326, "largest_force_left_eV_per_angstrom": 0.072, "dopants": {"In": {"effective_coordination_number": 4.69, "oxygen_bond_angstrom": 2.139, "share_of_its_oxygens_on_Si": 0.4, "share_of_its_oxygens_on_Hf": 0.6}, "Ta": {"effective_coordination_number": 4.78, "oxygen_bond_angstrom": 1.932, "share_of_its_oxygens_on_Si": 0.18, "share_of_its_oxygens_on_Hf": 0.79}}, "Si_O_Si_bridges": 43, "oxygens_on_one_Si": 10, "O_O_bonds": 0}, "structure_from_the_learned_potentials": {"cell_angstrom": [10.5, 10.5, 29.0], "elements": "O O O Si O Si Si Si Si O O O Si O O Si O O Si O Si O O Si O Si O Si O Si O O O O O Si O O Si O Si O O O O O O Si O O O O O O O Si O Si Si Si Si O Si O O O O O Si O O O O Hf O Hf Hf O O O O O O O O O Hf Hf O O O Hf O Hf O O O O Hf O Hf O O O Hf O Hf Hf O O O O Hf Hf Hf O Hf Hf O Hf O O O Hf Hf Hf O O O Hf O Hf O O O O O O O O Hf O O O O O O Ta Ta O In O O O In O Ta Ta O O O Ta O O O Ta O O O O", "tags": "10100111100101111100001100001000111111010101001000010001111010110101010022122122122221112121112222212211211121221221111211112212122111212111122211111111111111111111111111", "positions_angstrom": [[0.67, 4.11, 10.02], [8.64, 5.703, 7.34], [2.114, 9.782, 9.004], [5.654, 4.928, 6.53], [6.681, 10.021, 8.64], [5.344, 0.338, 8.413], [3.021, 6.91, 10.973], [0.568, 2.591, 10.542], [1.687, 4.894, 9.08], [6.353, 4.644, 7.977], [8.553, 8.902, 7.222], [2.715, 4.281, 13.881], [1.719, 0.686, 8.321], [8.743, 0.726, 12.339], [3.639, 6.74, 12.494], [9.418, 10.17, 11.303], [4.4, 9.621, 7.88], [0.512, 10.122, 11.535], [2.967, 1.622, 5.752], [2.766, 3.223, 5.441], [8.082, 9.222, 8.719], [2.188, 3.916, 7.81], [7.814, 7.866, 9.655], [1.481, 8.967, 12.177], [8.873, 7.211, 5.193], [7.969, 4.474, 8.187], [9.904, 9.843, 5.181], [2.728, 4.519, 6.395], [9.47, 2.242, 10.404], [0.227, 0.651, 5.722], [0.451, 7.987, 6.563], [4.494, 1.259, 5.259], [6.636, 2.424, 10.606], [9.063, 10.116, 9.707], [8.193, 4.388, 9.778], [3.314, 8.736, 8.693], [1.381, 1.673, 9.517], [6.212, 8.089, 11.829], [8.563, 2.838, 5.799], [2.883, 9.573, 12.633], [8.208, 5.837, 5.77], [4.716, 0.875, 9.799], [2.876, 1.287, 7.346], [4.338, 1.919, 14.18], [8.455, 3.114, 7.413], [5.592, 3.574, 5.665], [8.281, 3.335, 12.376], [9.53, 8.482, 6.009], [0.432, 0.506, 7.338], [6.58, 5.996, 5.722], [1.726, 0.815, 5.06], [8.369, 6.472, 12.087], [4.114, 5.325, 6.656], [0.811, 6.047, 8.349], [7.326, 1.817, 5.384], [7.645, 7.739, 11.286], [5.633, 0.634, 12.285], [5.224, 1.702, 11.093], [5.603, 0.976, 13.908], [1.43, 6.865, 7.097], [8.476, 2.0, 13.292], [1.761, 5.754, 5.946], [8.112, 3.101, 10.771], [9.876, 8.122, 20.243], [8.563, 4.352, 5.114], [1.586, 7.679, 11.156], [5.712, 1.647, 7.498], [3.869, 7.986, 10.037], [5.797, 2.002, 5.927], [8.821, 8.768, 11.914], [2.737, 7.598, 7.727], [9.898, 2.016, 5.418], [8.105, 2.999, 22.127], [9.579, 9.998, 23.511], [10.217, 5.772, 14.451], [9.58, 2.998, 23.511], [1.741, 8.248, 22.408], [2.946, 9.469, 17.078], [0.374, 4.746, 23.879], [2.854, 6.498, 22.124], [1.686, 1.562, 14.523], [5.575, 6.5, 21.93], [8.433, 1.249, 23.94], [3.182, 4.748, 23.938], [8.103, 6.501, 22.127], [8.636, 0.449, 16.103], [3.665, 3.184, 20.107], [2.879, 5.452, 18.01], [0.374, 8.249, 23.882], [1.02, 4.692, 17.492], [5.574, 9.998, 21.93], [5.761, 10.164, 19.778], [1.156, 9.702, 18.959], [8.223, 2.915, 19.812], [0.328, 2.997, 21.923], [5.622, 1.248, 23.886], [2.856, 2.998, 22.123], [8.434, 8.25, 23.94], [4.328, 2.997, 23.514], [2.075, 1.576, 20.093], [6.992, 1.25, 22.415], [3.181, 1.249, 23.937], [6.59, 5.737, 17.787], [9.858, 7.118, 17.124], [6.993, 4.749, 22.413], [10.004, 2.767, 16.931], [5.934, 6.306, 19.552], [1.371, 8.174, 17.186], [0.325, 9.997, 21.924], [4.311, 5.115, 19.588], [0.326, 6.499, 21.925], [8.435, 4.751, 23.939], [8.668, 9.014, 16.585], [6.99, 8.25, 22.417], [1.744, 4.747, 22.408], [9.836, 1.526, 19.711], [9.968, 5.254, 16.349], [0.326, 1.118, 15.881], [7.53, 2.511, 18.116], [4.325, 9.998, 23.514], [2.181, 6.686, 16.134], [1.538, 1.306, 17.518], [1.775, 4.477, 20.252], [3.621, 5.965, 14.607], [1.742, 1.249, 22.407], [9.579, 6.499, 23.511], [8.75, 9.706, 18.516], [5.623, 4.748, 23.884], [4.525, 7.368, 17.99], [4.326, 6.497, 23.514], [5.578, 2.998, 21.929], [7.982, 2.373, 16.223], [9.688, 4.296, 19.348], [2.911, 3.361, 18.305], [3.181, 8.248, 23.936], [5.603, 5.547, 14.486], [0.374, 1.249, 23.879], [7.049, 1.157, 20.368], [4.152, 5.09, 16.457], [7.05, 4.721, 20.316], [0.825, 2.916, 18.725], [2.853, 9.999, 22.124], [8.102, 9.999, 22.127], [5.622, 8.248, 23.889], [0.23, 9.548, 16.2], [8.127, 4.519, 15.955], [1.226, 2.505, 12.006], [10.035, 9.929, 19.823], [4.886, 8.69, 16.71], [6.736, 8.497, 16.773], [4.734, 8.736, 13.055], [3.996, 2.567, 11.678], [6.505, 8.26, 20.156], [6.013, 3.035, 16.142], [0.047, 6.145, 19.816], [5.089, 10.328, 17.824], [3.042, 0.294, 18.666], [2.732, 2.547, 13.263], [4.306, 7.869, 15.04], [4.499, 1.468, 19.514], [2.816, 5.557, 10.071], [9.519, 7.211, 13.466], [0.578, 8.281, 13.388], [1.702, 6.98, 18.825], [3.72, 9.544, 19.824], [6.116, 4.847, 16.159], [8.524, 8.026, 14.727], [7.069, 1.745, 14.161], [9.492, 2.256, 14.499], [5.497, 10.048, 14.633]]}, "structure_after_r2SCAN": {"cell_angstrom": [10.5, 10.5, 29.0], "elements": "O O O Si O Si Si Si Si O O O Si O O Si O O Si O Si O O Si O Si O Si O Si O O O O O Si O O Si O Si O O O O O O Si O O O O O O O Si O Si Si Si Si O Si O O O O O Si O O O O Hf O Hf Hf O O O O O O O O O Hf Hf O O O Hf O Hf O O O O Hf O Hf O O O Hf O Hf Hf O O O O Hf Hf Hf O Hf Hf O Hf O O O Hf Hf Hf O O O Hf O Hf O O O O O O O O Hf O O O O O O Ta Ta O In O O O In O Ta Ta O O O Ta O O O Ta O O O O", "tags": "10100111100101111100001100001000111111010101001000010001111010110101010022122122122221112121112222212211211121221221111211112212122111212111122211111111111111111111111111", "positions_angstrom": [[0.659, 4.13, 10.013], [8.64, 5.703, 7.34], [2.161, 9.793, 8.994], [5.654, 4.928, 6.53], [6.681, 10.021, 8.64], [5.342, 0.314, 8.358], [3.071, 6.898, 10.834], [0.528, 2.6, 10.487], [1.683, 4.885, 9.056], [6.353, 4.644, 7.977], [8.553, 8.902, 7.222], [2.662, 4.216, 13.749], [1.719, 0.686, 8.321], [8.71, 0.632, 12.208], [3.679, 6.699, 12.337], [9.462, 10.09, 11.234], [4.421, 9.606, 7.777], [0.548, 10.095, 11.479], [2.967, 1.622, 5.752], [2.766, 3.223, 5.441], [8.082, 9.222, 8.719], [2.188, 3.916, 7.81], [7.835, 7.832, 9.581], [1.531, 8.925, 12.061], [8.873, 7.211, 5.193], [7.969, 4.474, 8.187], [9.904, 9.843, 5.181], [2.728, 4.519, 6.395], [9.443, 2.231, 10.312], [0.227, 0.651, 5.722], [0.451, 7.987, 6.563], [4.494, 1.259, 5.259], [6.602, 2.375, 10.498], [9.098, 10.096, 9.655], [8.178, 4.39, 9.773], [3.349, 8.749, 8.636], [1.376, 1.685, 9.496], [6.307, 8.041, 11.78], [8.563, 2.838, 5.799], [2.93, 9.554, 12.487], [8.208, 5.837, 5.77], [4.664, 0.812, 9.73], [2.876, 1.287, 7.346], [4.345, 1.908, 14.058], [8.455, 3.114, 7.413], [5.592, 3.574, 5.665], [8.227, 3.26, 12.294], [9.53, 8.482, 6.009], [0.432, 0.506, 7.338], [6.58, 5.996, 5.722], [1.726, 0.815, 5.06], [8.434, 6.358, 11.926], [4.114, 5.325, 6.656], [0.811, 6.047, 8.349], [7.326, 1.817, 5.384], [7.711, 7.651, 11.201], [5.602, 0.583, 12.18], [5.196, 1.659, 10.993], [5.582, 0.936, 13.802], [1.43, 6.865, 7.097], [8.47, 1.906, 13.154], [1.761, 5.754, 5.946], [8.073, 3.06, 10.692], [9.914, 8.029, 19.938], [8.563, 4.352, 5.114], [1.636, 7.674, 10.994], [5.712, 1.647, 7.498], [3.952, 7.989, 9.955], [5.797, 2.002, 5.927], [8.921, 8.657, 11.809], [2.737, 7.598, 7.727], [9.898, 2.016, 5.418], [8.044, 2.904, 21.805], [9.518, 9.904, 23.19], [10.308, 5.629, 14.247], [9.52, 2.904, 23.19], [1.681, 8.153, 22.086], [2.988, 9.375, 16.801], [0.314, 4.652, 23.557], [2.794, 6.403, 21.802], [1.717, 1.404, 14.336], [5.515, 6.405, 21.608], [8.373, 1.155, 23.618], [3.122, 4.654, 23.616], [8.042, 6.407, 21.806], [8.662, 0.336, 15.887], [3.688, 3.086, 19.828], [2.926, 5.355, 17.737], [0.313, 8.154, 23.56], [1.076, 4.6, 17.226], [5.514, 9.904, 21.609], [5.779, 10.068, 19.467], [1.164, 9.616, 18.658], [8.251, 2.844, 19.554], [0.267, 2.903, 21.602], [5.562, 1.153, 23.565], [2.796, 2.904, 21.801], [8.373, 8.156, 23.618], [4.268, 2.902, 23.192], [2.083, 1.486, 19.805], [6.931, 1.155, 22.094], [3.121, 1.154, 23.615], [6.653, 5.662, 17.494], [9.909, 6.976, 16.924], [6.933, 4.655, 22.092], [10.024, 2.682, 16.701], [5.938, 6.23, 19.228], [1.428, 8.073, 16.921], [0.265, 9.902, 21.603], [4.328, 5.018, 19.306], [0.265, 6.404, 21.603], [8.374, 4.656, 23.617], [8.71, 8.904, 16.354], [6.929, 8.155, 22.095], [1.683, 4.652, 22.086], [9.857, 1.429, 19.436], [9.996, 5.102, 16.126], [0.331, 0.995, 15.66], [7.531, 2.381, 17.894], [4.265, 9.903, 23.193], [2.256, 6.607, 15.872], [1.562, 1.216, 17.256], [1.744, 4.386, 19.938], [3.67, 5.879, 14.367], [1.682, 1.154, 22.086], [9.518, 6.404, 23.189], [8.723, 9.612, 18.266], [5.562, 4.653, 23.562], [4.586, 7.298, 17.723], [4.266, 6.402, 23.192], [5.517, 2.903, 21.608], [7.995, 2.268, 16.029], [9.677, 4.22, 18.996], [2.948, 3.26, 18.026], [3.12, 8.154, 23.614], [5.634, 5.403, 14.197], [0.313, 1.155, 23.557], [7.046, 1.051, 20.068], [4.214, 5.004, 16.209], [7.041, 4.62, 20.007], [0.849, 2.829, 18.456], [2.793, 9.904, 21.802], [8.042, 9.905, 21.806], [5.561, 8.154, 23.567], [0.255, 9.429, 15.952], [8.155, 4.395, 15.686], [1.166, 2.483, 11.951], [10.052, 9.846, 19.53], [4.93, 8.633, 16.43], [6.775, 8.42, 16.525], [4.768, 8.712, 12.88], [3.97, 2.537, 11.56], [6.514, 8.168, 19.868], [6.032, 2.938, 15.942], [0.057, 6.074, 19.455], [5.122, 10.284, 17.533], [3.07, 0.222, 18.372], [2.719, 2.488, 13.138], [4.381, 7.771, 14.79], [4.51, 1.375, 19.243], [2.866, 5.53, 9.98], [9.625, 7.083, 13.279], [0.682, 8.177, 13.264], [1.771, 6.893, 18.551], [3.715, 9.448, 19.508], [6.158, 4.744, 15.883], [8.602, 7.866, 14.532], [7.078, 1.634, 14.025], [9.528, 2.147, 14.313], [5.453, 10.011, 14.529]]}, "run_times": ["melt and quench of 2 cells with the learned potential PET-MAD, 64 runs (170 atoms): 2,376 to 5,275 s each on 4 vCPUs (AMD EPYC, Intel Xeon).", "r²SCAN relaxation, 128 runs (170 atoms): 103 to 959 s each on 16 vCPUs (AMD EPYC, Intel Xeon).", "HSE06 single point, 4 runs (170 atoms): 453 to 756 s each on 16 vCPUs (AMD EPYC, Intel Xeon)."]}